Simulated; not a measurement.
{"formula": "C34H44", "space_group": "P-1", "property": "orbital make-up of the electronic states", "method": {"name": "r²SCAN+rVV10, with Löwdin's projections of the states", "program": "our DFT code", "known_error": "In our tests on 61 crystals, our DFT code and VASP agreed within 0.05 eV on a centre and 1 point on a share nine times in ten, but another choice of orbitals often changes a share by 10 to 60% of itself, and typically moves a centre by 0.1 eV, or by 0.3 for an early metal's d and 0.7 for a metal's p."}, "notes": ["Our DFT code projects the states on free atoms' orbitals, made orthogonal by Löwdin's method, and our own script averages over energy, so counts and shares are approximate.", "A shell's centre is the mean energy of the middle 80% of its filled states, over all its element's atoms, and its marks are the means around their 10% and 90% points. Its count includes its share of the bonds, so a formally empty shell has one too.", "Energies are from the valence-band top, and states are counted down to −12 eV, or −17 for C 2p. A shell may have gaps between its marks, so its centre is a mean and needn't be a level. Weight in a distant band can pull a mark far out, and the centre too.", "The shares of the highest filled and the lowest empty state are means over any states that are degenerate with them. Those within 0.3 eV can differ, since a flatter band nearby can outweigh that state.", "The rest of the states lies in shells that aren't named, such as most elements' outer s, or in no orbital, as between the atoms."], "caution": "The crystal's structure or ground state is in some doubt; see the notes after the results.", "values": {"filled_shells": {"C 2p": {"electrons_per_atom": 3.2, "centre_eV": -5.72, "lower_mark_eV": -11.5, "upper_mark_eV": -2.6}, "H 1s": {"electrons_per_atom": 0.7, "centre_eV": -5.68, "lower_mark_eV": -10.4, "upper_mark_eV": -3.2}}, "shares_within_0.3_eV_of_the_valence_band_top_percent": {"C 2p": 96, "H 1s": 3, "the rest": 1}, "shares_within_0.3_eV_of_the_conduction_band_bottom_percent": {"C 2p": 94, "H 1s": 3, "the rest": 3}, "shares_of_the_highest_filled_state_percent": {"C 2p": 96, "H 1s": 3, "the rest": 1}, "shares_of_the_lowest_empty_state_percent": {"C 2p": 94, "H 1s": 3, "the rest": 3}}, "structure": {"cell": {"a": 5.26, "b": 8.427, "c": 14.897, "alpha": 101.89, "beta": 98.93, "gamma": 97.43}, "sites": [["C", "2i", 0.013, 0.4945, 0.3681], ["C", "2i", 0.0164, 0.0244, 0.6744], ["C", "2i", 0.0805, 0.0118, 0.1777], ["C", "2i", 0.0817, 0.0643, 0.7749], ["C", "2i", 0.1151, 0.058, 0.5236], ["C", "2i", 0.1838, 0.5654, 0.3075], ["C", "2i", 0.1729, 0.0958, 0.6215], ["C", "2i", 0.2152, 0.0932, 0.3731], ["C", "2i", 0.2212, 0.6288, 0.6901], ["C", "2i", 0.2274, 0.6566, 0.9345], ["C", "2i", 0.2738, 0.1299, 0.4702], ["C", "2i", 0.3072, 0.128, 0.2244], ["C", "2i", 0.3231, 0.1871, 0.8223], ["C", "2i", 0.3325, 0.6733, 0.0376], ["C", "2i", 0.3777, 0.1706, 0.3196], ["C", "2i", 0.3865, 0.7043, 0.6297], ["C", "2i", 0.4128, 0.2052, 0.9265], ["H", "2i", 0.037, 0.9844, 0.102], ["H", "2i", 0.0474, 0.5673, 0.9094], ["H", "2i", 0.0534, 0.4059, 0.5862], ["H", "2i", 0.0822, 0.6408, 0.2672], ["H", "2i", 0.1274, 0.4335, 0.4145], ["H", "2i", 0.1524, 0.7255, 0.7367], ["H", "2i", 0.1877, 0.7126, 0.0792], ["H", "2i", 0.1865, 0.7741, 0.9204], ["H", "2i", 0.24, 0.4668, 0.2584], ["H", "2i", 0.264, 0.2464, 0.9658], ["H", "2i", 0.2615, 0.7609, 0.5837], ["H", "2i", 0.3621, 0.6428, 0.3497], ["H", "2i", 0.2962, 0.3084, 0.8096], ["H", "2i", 0.3472, 0.1831, 0.656], ["H", "2i", 0.3393, 0.5669, 0.7348], ["H", "2i", 0.3637, 0.553, 0.0501], ["H", "2i", 0.3693, 0.6162, 0.8921], ["H", "2i", 0.4263, 0.1836, 0.1821], ["H", "2i", 0.4478, 0.2163, 0.5068], ["H", "2i", 0.4418, 0.085, 0.9403], ["H", "2i", 0.4501, 0.6051, 0.5825], ["H", "2i", 0.4849, 0.1543, 0.7879]], "relaxed_in": "r²SCAN+rVV10", "starting_structure": "a measured one from the Crystallography Open Database"}, "ground_state": {"method": "r²SCAN+rVV10", "program": "our DFT code", "energy_above_hull_meV_per_atom": 78, "magnetic_order": "none"}, "notes_on_the_results": {"notes": ["The remaining notes are on the crystal's structure and ground state.", "Its volume ends 7% smaller than in the measured structure from which it began. The calculation leaves out thermal and zero-point expansion.", "In our tests on crystals of molecules, so narrow a gap in r²SCAN+rVV10 was typically 25 to 40% narrower than HSE06's, which may itself be too narrow."]}, "run_times": {"this_property": ["Our DFT code, r²SCAN+rVV10 single point with density of states (78 atoms, 45 k-points, 308-point k-mesh for the density of states): 2.8 min on 16 vCPUs (Intel Xeon)."]}}